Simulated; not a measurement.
{"formula": "LaGeS3", "space_group": "P2_1/c", "property": "electric field gradients and quadrupole couplings", "method": {"name": "r²SCAN", "program": "dft", "known_error": "In our tests on 74 crystals, 83 quadrupole couplings of various elements lay typically 10% from the measured ones, and within 25% four times in five, though small ones can be far off."}, "notes": ["The gradients are for atoms at rest. Vzz is the tensor's principal value of largest size. A coupling is the size of eQVzz/h, for the isotope's tabulated quadrupole moment Q (Stone, IAEA, INDC(NDS)-0833, 2021). A site's number counts its element's sites in the structure's order.", "The remaining notes are on the crystal's structure and ground state.", "The gap in r²SCAN is typically 20 to 30% too narrow, by our tests."], "values": {"sites": {"La": {"Vzz_1e21_V_per_m2": -6.8, "asymmetry": 0.43, "Vzz_axis": "at 50° to its shortest bond (to S)", "isotope": "139La", "quadrupole_coupling_size_MHz": 33.9, "highest_NQR_line_MHz": 7.12}, "Ge": {"Vzz_1e21_V_per_m2": -6.09, "asymmetry": 0.55, "isotope": "73Ge", "quadrupole_coupling_size_MHz": 28.8, "highest_NQR_line_MHz": 4.69}, "S1": {"Vzz_1e21_V_per_m2": 12.1, "asymmetry": 0.22, "isotope": "33S", "quadrupole_coupling_size_MHz": 20.4, "highest_NQR_line_MHz": 10.3}, "S2": {"Vzz_1e21_V_per_m2": 11.9, "asymmetry": 0.29, "isotope": "33S", "quadrupole_coupling_size_MHz": 20.0, "highest_NQR_line_MHz": 10.1}, "S3": {"Vzz_1e21_V_per_m2": 13.6, "asymmetry": 0.31, "isotope": "33S", "quadrupole_coupling_size_MHz": 22.8, "highest_NQR_line_MHz": 11.6}}}, "structure": {"cell": {"a": 6.782, "b": 7.669, "c": 11.247, "beta": 124.44}, "sites": [["La", "4e", 0.2139, 0.1254, 0.2528], ["Ge", "4e", 0.1502, 0.604, 0.0711], ["S", "4e", 0.0697, 0.1801, 0.9298], ["S", "4e", 0.2921, 0.6878, 0.9452], ["S", "4e", 0.4193, 0.0198, 0.777]], "relaxed_in": "r²SCAN", "starting_structure": "a calculated one from the Alexandria database"}, "ground_state": {"method": "r²SCAN", "program": "dft", "energy_above_hull_meV_per_atom": 21, "magnetic_order": "none"}, "run_times": {"this_property": ["r²SCAN single point with electric field gradients (20 atoms, 90 k-points): 13 s on 16 vCPUs (AMD EPYC)."]}}